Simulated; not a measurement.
{"material": "amorphous In₆₀Sn₄₀ oxide", "nominal_atomic_percent": {"In": 22.22, "O": 62.96, "Sn": 14.81}, "how_its_cells_were_made": "The learned potential PET-MAD-S 1.6 cooled 6 melts of about 99 atoms (starting temperature 3400 to 4000 K) at 76 to 250 K/ps, with its pressure corrected to DFT's, to 45% of their starting temperature, and then to 300 K in a few ps. VASP, in r²SCAN+rVV10 without spin, then relaxed each glass's atoms and volume at 0 K. Springs kept the hot anions from pairing. So fast a quench leaves more disorder than a real glass has, and the composition may really crystallise or unmix.", "cell": "Number 4 of 6. One cell's values scatter about the glass's.", "atoms_in_the_cell": {"In": 22, "O": 63, "Sn": 15}, "structure": {"method": "A learned potential's quench, last relaxed in r²SCAN+rVV10 by our DFT code.", "cubic_cell_side_angstrom": 10.931, "positions_angstrom": {"In": [[3.61, 10.69, 10.3], [5.61, 10.92, 7.46], [5.59, 1.31, 4.55], [0.55, 1.1, 5.88], [10.72, 4.42, 6.01], [4.79, 8.75, 4.25], [0.65, 4.63, 9.21], [7.88, 10.05, 4.68], [2.87, 5.63, 3.05], [2.9, 6.02, 6.63], [8.33, 10.1, 9.08], [10.36, 7.5, 7.24], [2.42, 0.33, 2.81], [1.51, 8.27, 1.85], [7.75, 6.68, 5.24], [2.23, 3.07, 0.48], [9.81, 1.87, 3.51], [2.0, 8.02, 9.32], [3.17, 2.32, 7.79], [8.46, 1.95, 7.03], [7.23, 6.21, 1.27], [5.52, 7.58, 7.66]], "O": [[7.21, 3.67, 7.17], [8.45, 5.95, 10.29], [6.73, 9.21, 8.02], [10.17, 0.71, 7.53], [1.57, 10.19, 5.08], [3.61, 1.55, 3.98], [8.62, 10.06, 2.61], [6.49, 8.14, 1.91], [5.16, 9.74, 0.34], [9.79, 2.64, 5.53], [0.37, 6.67, 9.64], [0.06, 3.78, 0.13], [4.66, 1.14, 9.1], [3.62, 7.85, 5.89], [9.58, 5.71, 4.77], [5.83, 6.07, 6.12], [5.83, 3.45, 4.41], [6.0, 10.49, 3.35], [8.57, 6.4, 7.22], [1.67, 2.91, 6.23], [9.46, 8.51, 5.53], [2.56, 4.75, 10.21], [7.18, 5.77, 3.39], [7.3, 0.95, 8.6], [9.94, 0.33, 10.13], [0.99, 1.75, 3.77], [8.05, 3.21, 9.83], [0.52, 10.22, 2.51], [9.57, 3.94, 2.64], [9.84, 0.1, 4.75], [2.87, 8.07, 0.26], [9.63, 8.54, 8.89], [1.27, 8.51, 7.4], [9.34, 6.74, 1.65], [3.65, 6.8, 8.56], [1.68, 10.12, 9.85], [6.67, 8.44, 5.12], [2.7, 1.07, 0.84], [7.71, 1.91, 3.51], [5.21, 6.25, 0.37], [9.89, 4.06, 8.04], [1.59, 2.37, 9.27], [7.13, 0.61, 5.95], [10.92, 8.78, 0.52], [9.85, 1.52, 1.47], [4.85, 2.12, 6.52], [6.97, 1.01, 0.64], [3.3, 9.35, 2.65], [0.59, 7.63, 3.7], [4.96, 3.42, 10.44], [1.05, 4.75, 4.19], [6.18, 5.8, 8.78], [3.55, 4.73, 5.05], [4.29, 7.03, 2.99], [2.89, 3.69, 2.38], [1.27, 6.12, 1.78], [3.97, 9.48, 8.31], [2.03, 0.48, 7.4], [0.93, 5.75, 7.17], [3.95, 4.33, 7.74], [8.28, 9.36, 0.14], [4.46, 10.39, 5.7], [7.34, 4.01, 1.27]], "Sn": [[10.57, 5.79, 3.0], [6.33, 2.07, 10.06], [4.46, 5.21, 9.68], [10.85, 9.35, 4.33], [7.42, 3.83, 3.27], [6.85, 10.13, 1.51], [9.16, 3.24, 0.63], [0.61, 0.6, 9.0], [2.8, 9.61, 6.63], [4.59, 7.98, 1.21], [9.72, 7.46, 10.63], [9.92, 10.45, 1.06], [8.04, 4.97, 8.54], [2.41, 3.12, 4.31], [5.4, 4.11, 6.25]]}}, "density": {"method": "The volume that VASP's r²SCAN+rVV10 gave after the learned potential's quench.", "known_error": "It was 4% from the measured density (root mean square) in 45 oxide glasses and dense films.", "g_per_cm3": 6.76}, "thermal_conductivity": {"method": "Calculated by the harmonic theory of Allen and Feldman, in r²SCAN+rVV10 without spin, by our plane-wave PAW DFT code. That relaxed the cell's atoms again at its volume, to 0.003 eV/Å, and found its force constants by perturbation theory, at 500 eV and Γ. They were interpolated to 4×4×4 wavevectors, with the long-ranged forces of the Born charges. A mode's diffusivity sums its couplings to the others by the heat flux, and we gave that sum's delta function a Gaussian's standard deviation of 1 meV, which is four spacings of the lower half of the modes. The modes have Bose–Einstein statistics, and the structure is frozen at every temperature. Anharmonicity, the long free paths of sound waves, any electrons' heat and a film's interfaces are left out.", "known_error": "It usually reads low, and it failed its check on films. For about 55 bulk oxide glasses at room temperature, it gave a median 0.8 of the measured value, and 0.65 to 1.1 for eight in ten. About a quarter of those were measured as diffusivities, which we multiplied by our own heat capacities. For 19 oxide and nitride films the median was 0.8 too, but that range was 0.5 to 1.6, and it predicted the changes between one laboratory's films no better than assuming none. In–Zn and In–Ga–Zn oxides read 0.45 to 0.75, and no oxide of Hf or Zr could be checked. Other temperatures are nearly unchecked, and the cold values can be much lower still, as Si₃N₄'s was at 100 K.", "at_300_k_w_per_m_k": 0.811, "along_x_y_and_z_at_300_k_w_per_m_k": [0.828, 0.829, 0.778], "by_temperature_w_per_m_k": {"100 K": 0.451, "150 K": 0.594, "200 K": 0.693, "250 K": 0.763, "300 K": 0.811, "400 K": 0.87, "500 K": 0.903, "600 K": 0.922}}, "dielectric_response": {"method": "Perturbation theory in r²SCAN+rVV10 by our DFT code, on a shifted 2×2×2 mesh, with the ions' part from the harmonic modes at Γ. One soft mode can dominate that part in a cell.", "known_error": "These weren't themselves checked against measurements. In 356 oxide cells both constants were a median 2% above those of a method in VASP, whose static constant erred by about 25% against measured oxides. That one was 1.6 to 1.8 times too high for five of nine films with much La or Zr, and only 0.4 to 0.6 of the four highest measured constants, those of Nb₂O₅, SrTa₂O₆, LaLuO₃ and a bismuth borate.", "electronic_dielectric_constant": 4.37, "static_dielectric_constant": 15.9, "mean_born_charges_e": {"In": 3.36, "O": -2.12, "Sn": 4.0}}, "notes_on_the_results": {"remarks": ["2 of the 6 melts showed Bragg peaks at first, and ended amorphous only when cooled again, faster."]}, "run_times": ["r²SCAN+rVV10 relaxation, perturbation theory with a field and Allen–Feldman sums in our DFT code (100 atoms): 610 s on 16 vCPUs (AMD EPYC)."]}